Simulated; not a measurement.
{"formula": "CaBiO3", "space_group": "R-3", "property": "Bader charges", "method": {"name": "r²SCAN, with Bader's analysis of the density", "program": "our DFT code", "known_error": "In our tests on over 100 crystals, our DFT code's and VASP's mean charges of an element differed by 0.01 e in the median, and by about 0.3 e at most, in perchlorates, where our DFT code's match a calculation with all the electrons."}, "notes": ["A Bader charge is not an oxidation state: in a salt it's usually smaller, and in an alloy it also counts how the atoms share the space.", "Our own script averages the atoms' charges, and gives any maximum of the density on a bond between two like atoms of a non-metal or metalloid to those atoms.", "Electrons between the atoms, as in an electride, count as an atom's unless the density has a maximum there.", "The values leave out spin–orbit coupling."], "caution": "The crystal's structure or ground state is in some doubt; see the notes after the results.", "structure": {"cell": {"a": 5.895, "c": 15.024}, "sites": [["Ca", "6c", 0, 0, 0.1372], ["Bi", "6c", 0, 0, 0.3548], ["O", "18f", 0.0118, 0.2923, 0.2553]], "relaxed_in": "r²SCAN", "starting_structure": "a calculated one from the Open Quantum Materials Database"}, "values": {"mean_charges_e": {"Ca": 1.6, "Bi": 2.16, "O": -1.25}, "mean_basin_volumes_Å3": {"Ca": 12.4, "Bi": 16.4, "O": 15.5}}, "ground_state": {"method": "r²SCAN", "program": "our DFT code", "energy_above_hull_meV_per_atom": 74, "magnetic_order": "none"}, "notes_on_the_results": {"notes": ["The remaining notes are on the crystal's structure and ground state.", "The crystal lies 74 meV per atom above another structure of this formula, one from OQMD in space group R3.", "The ground state's bands, in r²SCAN, touch or overlap only slightly, and that functional can close a real gap."]}, "run_times": {"this_property": ["Our DFT code, r²SCAN single point with Bader charges (10 atoms, 9×9×9 k-mesh): 7 s on 16 vCPUs (AMD EPYC)."]}}